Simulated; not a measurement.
{"formula": "Na3LiNp2N6", "space_group": "C2/m", "property": "band gap", "method": {"name": "HSE06, without phonons or spin–orbit coupling, but for the values that name the coupling", "program": "dft", "known_error": "In our three tests on gaps that end in an empty f level, HSE06 without spin–orbit coupling lay 0 to 1.1 eV above the measured optical gap."}, "notes": ["HSE06's band edges were sought on its k-mesh, at points where the ground state's bands lie at or near their edges, and where its own levels pointed to a narrower gap. So a place that symmetry doesn't fix is usually taken from those bands, and is only rough.", "The change that spin–orbit coupling makes to the gap is from HSE06 made self-consistent with it.", "Coordinates of k are in the reciprocal axes of the conventional cell."], "structure": {"cell": {"a": 6.071, "b": 9.658, "c": 6.007, "beta": 112.73}, "sites": [["Na", "2a", 0, 0, 0], ["Na", "4g", 0, 0.3439, 0], ["Li", "2d", 0, 0.5, 0.5], ["Np", "4h", 0, 0.1707, 0.5], ["N", "4i", 0.1858, 0, 0.7006], ["N", "8j", 0.2341, 0.311, 0.6881]], "relaxed_in": "r²SCAN", "starting_structure": "a calculated one from the Alexandria database"}, "values": {"band_gap_eV": 2.06, "gap_type": "indirect", "valence_top_at": "near k = (0.6, 0, −0.27)", "conduction_bottom_at": "zone-boundary point k = (0, 0, 0.5)", "least_direct_gap_eV": 2.22, "least_direct_gap_at": "near k = (0.6, 0, −0.27)", "band_gap_with_spin_orbit_eV": 1.66, "least_direct_gap_with_spin_orbit_eV": 1.73}, "ground_state": {"method": "r²SCAN", "program": "dft", "energy_above_hull_meV_per_atom": 94, "band_gap_eV": 0.74, "band_gap_with_spin_orbit_eV": 0.46, "magnetic_order": "none"}, "run_times": {"this_property": ["HSE06 single point with band energies, 2 runs (12 atoms): 19 s (3×3×3 k-mesh, bands at 3 k-points) and 76 s (100 k-points, bands at 7 k-points) on 16 vCPUs (AMD EPYC).", "HSE06+SOC single point with band energies (12 atoms, 3×3×3 k-mesh, bands at 3 k-points): 4.0 min on 16 vCPUs (Intel Xeon).", "Together these used 90 vCPU-minutes."]}}